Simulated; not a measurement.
{"formula": "La5Si4", "space_group": "P4_12_12", "property": "magnetic moments under pressure", "method": {"name": "r²SCAN, from cells of slightly less and more volume with the shape and atoms relaxed, at 0 K", "program": "dft", "known_error": "In our tests of r²SCAN on three strongly magnetic metals, the net moment's fall with pressure was within 12% of the measured one in two of them, but three times too small in YFe₂, and in 29 crystals whose d ln m/d ln V was 1 or more, another meta-GGA found no magnetic order in half, and typically differed by a factor of two in the rest."}, "caution": "Some of these results are doubtful; see the notes after them.", "values": {"log_moment_slope_with_log_volume": 1.48, "hydrostatic_bulk_modulus_GPa": 58.3}, "structure": {"cell": {"a": 8.048, "c": 15.755}, "sites": [["La", "4a", 0.1924, 0.1924, 0], ["La", "8b", 0.011, 0.6206, 0.697], ["La", "8b", 0.0225, 0.1261, 0.6255], ["Si", "8b", 0.0797, 0.2895, 0.809], ["Si", "8b", 0.1705, 0.8042, 0.9565]], "relaxed_in": "r²SCAN", "starting_structure": "a measured one from the Crystallography Open Database"}, "ground_state": {"method": "r²SCAN", "program": "dft", "energy_above_hull_meV_per_atom": 6, "magnetic_order": "ferromagnetic", "kind_of_order_is_decided_in_this_method": false}, "notes_on_the_results": {"notes": ["With 2% less and more volume (steps of 0.02 in ln V), and the shape and atoms relaxed, in the same magnetic order, the pressure changes by +1.20 and −1.13 GPa, which is a bulk modulus of 58.3 GPa. Each 1% of volume changes a by 0.27% and c by 0.46%.", "The integral of the spin density's size, which is 0.24 μB per atom, changes by −3.05% when squeezed and by +2.87% when stretched, so d ln m/d ln V is 1.48. The net moment changes by −0.058 and +0.054 μB per formula unit.", "Its elastic constants didn't settle whether the structure is mechanically stable, and these results are for it with its symmetry kept.", "The remaining notes are on the crystal's structure and ground state.", "The magnetic order is undecided, since the lowest states are too close to rank with confidence. DFT often gives a metal weak moments that the real one lacks, so this one's may not be real."]}, "run_times": {"this_property": ["r²SCAN relaxation in a fixed cell, 7 runs (36 atoms, 100 k-points, spin-polarised): from 4.8 min (2 steps) to 7.4 min (4 steps) on 16 vCPUs (AMD EPYC), summing to 42 min."]}}